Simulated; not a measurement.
{"formula": "Fe2Co8Ni", "space_group": "C2/m", "property": "magnetocrystalline anisotropy and orbital moments", "method": {"name": "r²SCAN with spin–orbit coupling, in the projected form, by second variation, summed by tetrahedra, without the spins' canting", "program": "dft", "known_error": "On 20 ferromagnetic metals in our tests, given their measured structures and orders, it had the measured easy direction for 16 and the anisotropy constant within a factor of two for 10, but another order can reverse its sign. r²SCAN has no unique form for spins that can tilt. On 60 random magnets with small cells, in the DFT code but with smearing, older PAW data and coarser k-meshes, the spin–orbit part in its multicollinear form, which we trust less, differed from the projected form's by a median of 21%, and had the other sign for 6."}, "notes": ["The anisotropy field is 2K/M, the magnetic hardness is √(K/μ₀M²), and the bound on the energy product is for a coercivity as large as that field.", "The anisotropy is for 0 K, and includes the dipolar energy. We haven't tested the orbital moments against measurements.", "An element's sites are numbered as they come in the structure.", "The remaining notes are on the crystal's structure and ground state.", "r²SCAN puts the magnetic metals Cr, Fe and Co too low in energy beside many of their compounds, so one that has been made can seem unstable, most of all where that element is among its competing phases.", "r²SCAN can give a metal moments that are too large, or that the real one lacks, and can choose the wrong order."], "values": {"anisotropy_constant_MJ_per_m3": 0.066, "anisotropy_energy_meV_per_magnetic_atom": 0.0045, "easy_axis": "[0.12 0 1]", "hard_axis": "[1 0 −0.17]", "direction_is_clear_of_the_k_point_error": true, "anisotropy_field_T": 0.082, "magnetic_hardness_parameter": 0.14, "bound_on_the_energy_product_kJ_per_m3": 126, "spin_magnetisation_T": 2.02, "orbital_moments_μB": {"spins along [0.12 0 1]": {"Fe": 0.058, "Co1": 0.081, "Co2": 0.075, "Co3": 0.084, "Co4": 0.075, "Ni": 0.044}, "spins along b": {"Fe": 0.058, "Co1": 0.077, "Co2": 0.078, "Co3": 0.079, "Co4": 0.078, "Ni": 0.044}}}, "structure": {"cell": {"a": 16.391, "b": 2.49, "c": 6.116, "beta": 104.59}, "sites": [["Fe", "4i", 0.2756, 0, 0.1926], ["Co", "4i", 0.0869, 0, 0.718], ["Co", "4i", 0.1801, 0, 0.4397], ["Co", "4i", 0.3663, 0, 0.9201], ["Co", "4i", 0.4533, 0, 0.6405], ["Ni", "2a", 0, 0, 0]], "relaxed_in": "r²SCAN", "starting_structure": "a calculated one from the Alexandria database"}, "ground_state": {"method": "r²SCAN", "program": "dft", "energy_above_hull_meV_per_atom": 93, "magnetic_order": "ferromagnetic"}, "notes_on_the_results": {"notes": ["Spin–orbit coupling is added to the collinear state by second variation. In r²SCAN the spin moments within atomic spheres are Fe 2.91, Co1 1.92, Co2 1.90, Co3 1.98, Co4 1.99, Ni 0.79 μB. The magnetic atoms are taken to be those of Fe, Co1, Co2, Co3, Co4 and Ni.", "The easiest direction is [0.12 0 1]. Spins along b cost 0.0045 meV per magnetic atom more, and along [1 0 −0.17], the hardest, 0.0310. The barrier between the first two is K = 0.066 MJ/m³, to within about 0.024 from the k-points and how they are summed.", "In meV per magnetic atom, the energy along b less that along [0.12 0 1] is made of +0.0068 from spin–orbit coupling in second variation with smearing, +0.0003 from removing the smearing and −0.0026 from the dipolar fields between the atoms (without a sample's shape). Half the change in each element's spin–orbit energy is Fe +0.0057, Co +0.0065, Ni −0.0058. That splits what two elements cause together equally between them, and would add up to the first part if second order were exact.", "Orbital moments are means over a site's atoms, projected on orthogonalised (Löwdin) atomic orbitals, in second variation, and positive where parallel to the atom's spin.", "The dipolar part is summed over the spin density of the run without spin–orbit coupling. It leaves out each atom's field on itself, taking an atom to be all the points that lie nearest to it. With touching spheres as the atoms, it would be −0.0025 meV per magnetic atom, in place of −0.0026.", "In its projected form, r²SCAN sees the spin density only along the direction that is being tested, so a tilt of the spins away from that direction has no exchange field. Symmetry lets the spins cant when they lie along some of these directions. The projected form leaves out the energy of that canting, which can exceed the whole anisotropy, and reverse its sign.", "The finest k-mesh has 3,240 points. The directions' energies are summed on it by tetrahedra, which have no smearing but converge more slowly with the k-mesh. The density, the spin and orbital moments and the elements' shares have a Gaussian smearing of 0.1 eV. The PAW data and the cutoff, of 561 eV, are the defaults of the DFT code."]}, "run_times": {"this_property": ["r²SCAN single point (11 atoms, 405 k-points, spin-polarised): 74 s on 8 vCPUs (Intel Xeon).", "NumPy and SciPy, dipolar sum over the spin density: 8 s on 8 vCPUs (Intel Xeon).", "r²SCAN single point with force-theorem magnetic anisotropy, continued from the converged state (11 atoms, 405 k-points, 3,240-point k-mesh for the non-self-consistent bands, spin-polarised): 12 min on 8 vCPUs (Intel Xeon).", "Together these used 1.8 vCPU-hours."]}}